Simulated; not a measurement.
{"formula": "AlSiP3", "space_group": "Pnma", "property": "point defect", "of": {"defect": "P vacancy", "site": ["P", "8d", 0.1101, 0.0588, 0.6068]}, "method": {"name": "DD-RSH-CAM supercell at one k-point, with the atoms held where r²SCAN left them after a search in PBEsol, and corrected for its size", "program": "VASP 6.6.1, with our DFT code for the band gap and the permittivities, and pydefect 0.10.1 for the correction", "known_error": "This sort of defect wasn't checked systematically, but donors' levels deeper than 0.1 eV were 0.4 eV from measured ones on average, and anion vacancies' 0.2 eV."}, "caution": "Some of these results are doubtful; see the notes after them.", "values": {"host_band_gap_eV": 0.79, "stable_charges": [1, 0, -1], "transition_levels": [{"charges": "+1/0", "above_valence_band_eV": 0.48, "below_conduction_band_eV": 0.31}, {"charges": "0/-1", "above_valence_band_eV": 0.78, "below_conduction_band_eV": 0.01}]}, "structure": {"cell": {"a": 5.886, "b": 9.886, "c": 6.114}, "sites": [["Al", "4a", 0, 0, 0], ["Si", "4c", 0.0001, 0.25, 0.4378], ["P", "4c", 0.1136, 0.25, 0.0878], ["P", "8d", 0.1101, 0.0588, 0.6068]], "relaxed_in": "r²SCAN", "starting_structure": "a measured one from the Crystallography Open Database"}, "ground_state": {"method": "r²SCAN", "program": "our DFT code", "energy_above_hull_meV_per_atom": 12, "magnetic_order": "none"}, "notes_on_the_results": {"notes": ["Charges from +3 to −1 were calculated, in a supercell of 80 atoms whose images lie 11.8 Å apart. There, at one mean-value k-point, away from Γ, VASP relaxed 15 defect structures with PBEsol, and then, with r²SCAN, the best at each charge that the defect held. A relaxation stops, often at its first step in the second functional, once it is predicted to gain under 4 meV more in the first or 8 meV in the second, and that gain is counted. One that runs out of steps may have up to 50 meV left. The size correction (after Kumagai and Oba) uses a static permittivity of 15 to 22 by axis. Of two sites it is on the one that is lowest at a charge of +1, by 0.25 eV in PBEsol. Its other charges were started only there, and on another site its levels may differ.", "VASP then ran DD-RSH-CAM on three of the defect's structures and on the perfect cell, with the atoms held. Those are the states that were stable in r²SCAN or might become so, and the hybrid hasn't tested any other charge. The valence-band top is the perfect cell's highest level, moved by r²SCAN's step from its k-point to the true top, and the gap of 0.8 eV is DD-RSH-CAM's by our DFT code. DD-RSH-CAM's share of exact exchange falls from 100% at short range to 8% at long range, which is the inverse of the crystal's electronic permittivity, and is half way between at 0.4 Å.", "As the Fermi level rises through the gap, the defect's charge goes from +1 to 0, then −1. (+1/0) lies 0.48 eV above the valence-band top and 0.31 eV below the conduction-band bottom. (0/−1) lies 0.78 eV above the valence-band top and 0.01 eV below the conduction-band bottom.", "Counting from the valence-band top, the study from r²SCAN's energies, in HSE06's gap of 0.9 eV, has (+1/0) at 0.54 eV. That puts (+1/0) 0.33 eV below HSE06's conduction-band bottom.", "At a charge of +1, its nearest P (at first 2.18 Å away) moves about 0.25 Å inwards, its nearest Si (at first 2.25 Å away) moves about 0.1 Å inwards, and its 2 nearest Al (at first 2.46 to 2.56 Å away) move about 0.3 Å outwards, and one P and one Si have formed a bond of 2.48 Å. At a charge of 0, with one unpaired electron and 64% of the atoms' spin on one Si and one P, its nearest P (at first 2.18 Å away) moves about 0.2 Å inwards, its nearest Si (at first 2.25 Å away) moves about 0.25 Å inwards, and its 2 nearest Al (at first 2.46 to 2.56 Å away) move about 0.25 Å outwards. At a charge of −1, its nearest P (at first 2.18 Å away) moves by under 0.05 Å on average, its nearest Si (at first 2.25 Å away) moves about 0.45 Å inwards, and its 2 nearest Al (at first 2.46 to 2.56 Å away) move about 0.2 Å outwards.", "The level (0/−1) lies so near the conduction-band bottom that the charge −1 may not be stable.", "The remaining notes are on the crystal's structure and ground state.", "At its size, the gap in r²SCAN is typically 20 to 40% too narrow, by our tests, and can be under half the real one."]}, "run_times": {"this_property": ["Our DFT code, r²SCAN DFPT permittivity and Born charges with their ground state (20 atoms, 48 k-points, 280-point k-mesh for the density and further k-points of its own for the field's response): 68 s on 16 vCPUs (AMD EPYC).", "Our DFT code, RPA@r²SCAN dielectric matrix at one q-point with its ground state (20 atoms, 2 k-points, 1,484 empty bands, 150 eV screening cutoff): 58 s on 16 vCPUs (AMD EPYC).", "Our DFT code, DD-RSH-CAM single point (20 atoms, 75 k-points): 2.8 min on 16 vCPUs (AMD EPYC).", "Our DFT code, DD-RSH-CAM's screened stand-in single point with band energies (20 atoms, 75 k-points, bands at 6 k-points): 5.3 min on 16 vCPUs (AMD EPYC).", "Our DFT code, r²SCAN single point (20 atoms, 36 k-points): 7 s on 4 vCPUs (AMD EPYC).", "Our DFT code, HSE06 single point with band energies (20 atoms, 75 k-points, bands at 6 k-points): 4.6 min on 16 vCPUs (AMD EPYC).", "Our DFT code, r²SCAN single point with band energies (20 atoms, 75 k-points, bands at 4 k-points): 11 s on 4 vCPUs (AMD EPYC).", "Our DFT code, r²SCAN DFPT Γ-point phonons, permittivity and Born charges with their ground state (20 atoms, 48 k-points, 280-point k-mesh for the density and further k-points of its own for the field's response): 88 s on 16 vCPUs (AMD EPYC).", "pydefect, finite-size charge corrections, 16 runs: 2 to 3 s each on 4 vCPUs (AMD EPYC), summing to 35 s.", "Its runs, timed or not, include those on the perfect crystal, and the semilocal search for the defect's structures."]}}